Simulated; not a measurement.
{"formula": "Ca5Ge3O11", "space_group": "P-1", "property": "point defect", "of": {"defect": "interstitial H"}, "method": {"name": "r²SCAN supercell at one k-point, searched from several starting structures in PBEsol, corrected for its size, and set against HSE06's band edges", "program": "VASP 6.6.1, with our DFT code for the band edges and the permittivity, and pydefect 0.10.1 for the correction", "known_error": "Hydrogen's levels were 0.07 eV from measured ones on average in eight semiconductors, though in wide gaps it came out deep where a shallow state is also seen; formation energies were 0.5 eV off for Schottky and Frenkel pairs, nearly all in halides, and a like calculation of neutral oxygen vacancies was 0.8 eV off."}, "notes": ["Charges from +1 to −1 were calculated, in a supercell of 114 atoms whose images lie 10.9 Å apart. There, at one mean-value k-point, away from Γ, VASP relaxed eleven defect structures with PBEsol, and then, with r²SCAN, the best at each charge that the defect held. A relaxation stops, often at its first step in the second functional, once it is predicted to gain under 4 meV more in the first or 8 meV in the second, and that gain is counted. One that runs out of steps may have up to 50 meV left. The size correction (after Kumagai and Oba) uses a static permittivity of 8.8 to 12.8 by axis.", "Only its likeliest places were calculated, so a lower one may have been missed. Only the nearest neighbours are listed, so longer bonds may be left out. HSE06 often makes so wide a gap too narrow, by a few tenths of an eV or, in the widest, by over 2 eV, so levels may lie further from one edge or both than is given, and one just inside the true gap may be missed. The edges' error also passes into the formation energies of charged states, and of those with a shallow or localised carrier.", "The remaining notes are on the crystal's structure and ground state.", "The gap in r²SCAN is typically 20 to 30% too narrow, by our tests."], "caution": "Some of these results are doubtful; see the notes after them.", "structure": {"cell": {"a": 6.96, "b": 6.981, "c": 11.019, "alpha": 85.45, "beta": 84.47, "gamma": 77.53}, "sites": [["Ca", "2i", 0.0032, 0.0325, 0.2431], ["Ca", "2i", 0.0747, 0.4506, 0.7536], ["Ca", "2i", 0.2887, 0.7009, 0.0044], ["Ca", "2i", 0.318, 0.6743, 0.4931], ["Ca", "2i", 0.4596, 0.0947, 0.7681], ["Ge", "2i", 0.1939, 0.1828, 0.4636], ["Ge", "2i", 0.2059, 0.2142, 0.0159], ["Ge", "2i", 0.4542, 0.4263, 0.2675], ["O", "2i", 0.0107, 0.6859, 0.8946], ["O", "2i", 0.0251, 0.7118, 0.6051], ["O", "2i", 0.1319, 0.1533, 0.8766], ["O", "2i", 0.1645, 0.1579, 0.621], ["O", "2i", 0.248, 0.5779, 0.2117], ["O", "2i", 0.2834, 0.9664, 0.3873], ["O", "2i", 0.2924, 0.9941, 0.1025], ["O", "2i", 0.3658, 0.3414, 0.4237], ["O", "2i", 0.3742, 0.3612, 0.9633], ["O", "2i", 0.3991, 0.7788, 0.7956], ["O", "2i", 0.4085, 0.4274, 0.6696]], "relaxed_in": "r²SCAN", "starting_structure": "a measured one from the Crystallography Open Database"}, "values": {"host_band_gap_eV": 5.19, "stable_charges": [1, -1], "transition_levels": [{"charges": "+1/-1", "above_valence_band_eV": 3.58, "below_conduction_band_eV": 1.61}], "formation_energy_with_fermi_level_at_valence_band_top_eV": {"+1": -2.15, "-1": 5.0}, "formation_energy_with_fermi_level_in_mid_gap_eV": 0.44, "growth_for_these_energies": {"favours_the_defect": "most", "chemical_potentials_from_elements_at_0_K_eV": {"H": -0.71}, "in_equilibrium_with": ["H₂ gas at 1000 K and 1 bar"]}}, "ground_state": {"method": "r²SCAN", "program": "our DFT code", "energy_above_hull_meV_per_atom": 10, "magnetic_order": "none"}, "notes_on_the_results": {"notes": ["Aligned by the mean electrostatic potential, HSE06's valence-band top lies 0.76 eV below r²SCAN's, and its conduction-band bottom 0.31 eV above r²SCAN's, whose gap is 4.11 eV with the supercell's settings. Unless it is said below, a deep level stays put while those edges move, so its depth changes by that edge's shift.", "The level (+1/−1) takes more than one electron at once (negative U), and there the charge 0 lies 0.70 eV higher with its electron self-trapped (and its self-interaction taken out).", "At a charge of +1, it has 1 O at 1.02 Å. At a charge of −1, it has 1 Ge at 1.66 Å, and one O atom has moved 1.0 Å away from it.", "These further numbers aren't settled. The distortion that traps the electron costs 2.55 eV, so that its light would peak at 1.72 eV.", "With the Fermi level at the valence-band top, the formation energy is 2.12 eV at a charge of 0. By these runs that charge is never stable.", "H₂ is taken as no richer than at 1000 K and 1 bar, and all else is at 0 K. Steam and hydrogen's other gaseous compounds are counted only as solids at 0 K, so in a crystal that hydrogen reduces easily the true formation energy is higher. With the Fermi level less than 2.15 eV above the valence-band top, or less than 0.19 eV below the conduction-band bottom, its energy is below zero, so it would form until it had pushed the Fermi level back."]}, "run_times": {"this_property": ["Our DFT code, r²SCAN single point (38 atoms, 18 k-points): 9 s on 16 vCPUs (AMD EPYC).", "Our DFT code, HSE06 single point with band energies (38 atoms, 12 k-points, bands at 2 k-points): 4.3 min on 16 vCPUs (AMD EPYC).", "Our DFT code, r²SCAN single point with band energies (38 atoms, 48 k-points, bands at 4 k-points): 20 s on 16 vCPUs (AMD EPYC).", "Our DFT code, r²SCAN DFPT Γ-point phonons, permittivity and Born charges with their ground state (38 atoms, 18 k-points, further k-points of its own for the field's response): 2.5 min on 16 vCPUs (AMD EPYC).", "pydefect, finite-size charge corrections, 17 runs: 2 to 6 s each on 4 vCPUs, summing to 57 s.", "Its runs, timed or not, include those on the perfect crystal, and any on an element, but not those behind its hull of competing phases."]}}